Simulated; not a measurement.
{"formula": "Cs2PtBrCl5", "space_group": "I4mm", "property": "spin–orbit splittings at the band edges", "method": {"name": "r²SCAN with spin–orbit coupling", "program": "dft", "known_error": "In our tests on 11 semiconductors with no atom heavier than tellurium, r²SCAN's split-off energies were typically 5% under the measured ones (in Carrier and Wei, arXiv:cond-mat/0403409), while its gaps are usually too narrow, and its spin splittings have had only one test against measurement (Sakano et al., arXiv:1205.3005)."}, "notes": ["The bands, and so the gap, were made self-consistent with spin–orbit coupling, with no atom moved.", "Coordinates of k are in the reciprocal axes of the conventional cell.", "The remaining notes are on the crystal's structure and ground state.", "In our tests on compounds of Rh, Ir, Pd, Pt or Au with oxygen or a halogen, the gap in r²SCAN+rVV10 was typically 30 to 50% narrower than HSE06's, which may itself be too wide.", "With spin–orbit coupling a gap in r²SCAN+rVV10 is usually too narrow, so it needn't be nearer the real one than the gap without."], "structure": {"cell": {"a": 7.295, "c": 10.033}, "sites": [["Cs", "4b", 0, 0.5, 0], ["Pt", "2a", 0, 0, 0.2499], ["Br", "2a", 0, 0, 0.0034], ["Cl", "2a", 0, 0, 0.4844], ["Cl", "8c", 0.2267, 0.2267, 0.25]], "relaxed_in": "r²SCAN+rVV10", "starting_structure": "a calculated one from the Alexandria database"}, "values": {"r²SCAN_gap_without_the_coupling_eV": 1.98, "r²SCAN_gap_with_the_coupling_eV": 1.8, "valence_top_at": "zone-boundary point k = (0, 0, 1)", "conduction_bottom_at": "zone-boundary point k = (0, 0, 1)", "valence_spin_splitting_meV": 2, "valence_spin_splitting_coefficient_α_eV_Å": 0.06, "conduction_spin_splitting_meV": 0, "conduction_spin_splitting_coefficient_α_eV_Å": "under 0.05"}, "ground_state": {"method": "r²SCAN+rVV10", "program": "dft", "energy_above_hull_meV_per_atom": 3, "magnetic_order": "none"}, "notes_on_the_results": {"notes": ["Without the coupling, neither edge is a threefold level that lies clear of the other bands, so no split-off energy is given.", "Spins at the valence edge: the band's two branches lie 2.0 meV apart. The edge lies 0.022 Å⁻¹ from the zone-boundary point k = (0, 0, 1), where time reversal makes them meet, and under 1 meV higher than the band there. Near that point they part by 2αk, with a linear coefficient α of 0.06 eV Å across [0 0 1] and next to nothing along it. The two branches carry next to no spin. What they have is about 5% of a full spin, and its share on one axis, 50%, doesn't count.", "Spins at the conduction edge: the band's two branches lie within 1 meV of each other. Near the zone-boundary point k = (0, 0, 1) they have no splitting that is linear in k, or one with a coefficient under 0.05 eV Å."]}, "run_times": {"this_property": ["r²SCAN single point, 2 runs (9 atoms): 8 s (75 k-points) and 10 s (144 k-points) on 4 vCPUs (AMD EPYC).", "r²SCAN single point with band energies, 2 runs (9 atoms, 75 k-points): 7 s (bands at 3 k-points) and 12 s (bands at 37 k-points) on 4 vCPUs (AMD EPYC).", "r²SCAN+SOC single point with band energies (9 atoms, 75 k-points, with a search for the band edges over many further k-points): 22 s on 16 vCPUs (Intel Xeon).", "Together these used 8.3 vCPU-minutes."]}}